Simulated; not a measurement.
{"fragment": "Mo(CH3NCH2)(N(CH3)2)", "formula": "MoC4H11N2", "face": "Mo₃Si(110)", "about": "Part of a network of reactions for the thermal atomic layer deposition of Mo3Si on itself. The slab was cut from the crystal at rev-vdW-DF2's lattice (a = 4.891 Å), and is 6.7 Å thick, with its lowest 44% of atoms held and Si outermost. In rev-vdW-DF2 it had the lowest surface energy of 15 endings of 5 low-index faces that aren't polar, each in its smallest cell, at chemical potentials midway between those of the film's equilibria with its two neighbouring solids. In rev-vdW-DF2's tests of this slab with Cl, CO and an adatom, a finer k-mesh than the energies' moved an energy of adsorption by up to 0.008 eV (0.5%), a wider cell (where the site was the same) by 0.005 eV (0.3%), and more held layers by 0.05 eV (3.1%), where the percentages are of those energies' mean size.", "method": "Plane-wave PAW DFT. rev-vdW-DF2 made the structures and vibrations, from starts that learned potentials proposed, and r²SCAN+rVV10, optB88-vdW and RPBE are single points on those structures. optB88-vdW is close kin to rev-vdW-DF2, so their agreement shows little, and RPBE has no dispersion, so it binds large fragments too weakly. A star marks what is adsorbed. Each fragment is alone in its cell on a clean face, where a film that grows is crowded and rough. Energies are electronic, with no zero-point energy unless they say so. The slab is Mo48Si24, with its lowest 32 atoms held, in a cell of 1.35 nm² by 25 Å, with a dipole correction. Its k-mesh is 2×2 shifted for structures and 3×3 shifted for energies, which are extrapolated from a Gaussian smearing of 0.2 eV. Each energy had a search for lower electronic states. rev-vdW-DF2's also tested for a magnet, and the other methods have spin only where it found one. Free molecules and solids were relaxed in rev-vdW-DF2 too, in cells and meshes of their own, and each method has one cutoff for them and the slab. Atoms count as bonded within 1.22 times the sum of their covalent radii plus 0.1 Å, and hollows of different stacking aren't told apart. Wavenumbers are with the slab held still, so by the reduced mass the stretch of a bond to one of its atoms is too low, by up to about half where that atom is much the lighter.", "search": "The learned potential PET-MAD relaxed 112 starts, which were made by docking it at random sites. It then tried 96 changes to the lowest. Another learned potential relaxed 144 more starts. DFT relaxed 5 of the proposed structures.", "known_errors": ["Against 9 binding energies of H, O and small molecules on Ru, Rh and Ir, derived from measurements, the mean absolute error was 0.33 eV (29% of the mean size) in rev-vdW-DF2, 0.49 (43%) in r²SCAN+rVV10, 0.33 (29%) in optB88-vdW and 0.29 (25%) in RPBE. In rev-vdW-DF2, all of them were too strong. RPBE's error is mostly that of NH₃ and two alkanes, which it binds too weakly or not at all. In rev-vdW-DF2, 7 differences between them of over 0.2 eV (0.61 on average) were 25% off, and 100% had the right sign. So rev-vdW-DF2 missed our pass mark (0.2 eV and 25%, with differences under 50% off and 85% right in sign). Trends between faces are barely tested. No measured case had a halogen, a precursor or a large ligand, or was on Mo or a compound.", "In all 26 whole reactions that were checked against tabulated enthalpies (of metal halides, carbonyls and RuO₄), all four methods put the way from the gaseous precursor to the film too far uphill, by a mean 1.6 to 1.9 eV a molecule (47% to 57% of the mean size). Their spread doesn't show this error, and how it's shared among the steps is unknown.", "A random 75 early fragments were searched again, about three times as hard and from another seed. In rev-vdW-DF2 that found a state over 0.1 eV lower (3% of a mean formation energy) in 6 of them, by at most 0.8 eV. The larger ones among them had had about 50 to 65 starts on PET-MAD, where later ones have 112."], "formation_energy_eV": {"reaction": "Mo(solid) + 4 CH4(g) + 2 NH3(g) → Mo(CH3NCH2)(N(CH3)2)* + 5.5 H2(g)", "rev-vdW-DF2": 2.59, "r²SCAN+rVV10": 3.08, "optB88-vdW": 2.46, "RPBE": 4.81, "range": "2.35 eV, 73% of their mean size (0.62 eV without RPBE)", "signs": "agree"}, "in_rev-vdW-DF2": {"bonded": "Mo to 3 Mo and 3 Si; N to 1 Si (×2)", "bonds_to_the_slab_Å": {"Mo1–Mo(s)": [2.36, 2.98, 3.0], "Mo1–Si(s)": [2.65, 2.8, 2.81], "N5–Si(s)": [1.87], "N14–Si(s)": [1.89]}, "own_bonds_Å": {"Mo1–C2": 2.17, "Mo1–N5": 2.15, "C2–N5": 1.43, "N5–C6": 1.47, "Mo1–N14": 2.23, "C10–N14": 1.48, "N14–C15": 1.48}, "bader_charge_e": -0.83, "bader_charges_e": {"Mo1": 0.76, "C2": 0.07, "N5": -1.38, "C6": 0.31, "C10": 0.3, "N14": -1.33, "C15": 0.29}, "work_function_eV": {"clean": 4.7, "with_it": 3.88}, "d_band_centre_of_the_bonded_atoms_when_clean_eV": -0.36, "largest_move_of_a_slab_atom_Å": 0.18, "poses_and_their_eV_above_it_on_the_structures_mesh": [["Mo to 3 Mo and 3 Si; N to 1 Si (×2)", 0.0], ["Mo to 3 Mo and 2 Si; C to 1 Si; N to 1 Mo", 0.16], ["Mo to 3 Mo and 3 Si; C to 1 Si; N to 1 Si", 0.3], ["Mo to 2 Mo and 2 Si; N to 1 Mo", 0.41], ["Mo to 3 Mo and 2 Si; N to 1 Mo (×2)", 0.61]], "structure_Å": "Mo1 0.00 0.00 1.04; C2 -1.44 -0.24 2.63; H3 -1.16 0.02 3.66; H4 -2.13 -1.10 2.57; N5 -1.78 0.89 1.83; C6 -1.80 2.20 2.50; H7 -1.74 3.00 1.74; H8 -2.74 2.32 3.07; H9 -0.94 2.29 3.18; C10 0.79 -2.52 2.83; H11 0.53 -2.01 3.77; H12 -0.12 -2.96 2.40; H13 1.51 -3.32 3.04; N14 1.37 -1.54 1.88; C15 2.60 -0.98 2.47; H16 2.36 -0.42 3.39; H17 3.31 -1.79 2.73; H18 3.09 -0.30 1.76; Mo(s) -0.56 1.35 -1.56; Mo(s) 1.50 -0.10 -1.57; Mo(s) -0.99 -1.39 -0.60; Si(s) 1.43 2.01 0.08; Si(s) -2.58 0.62 0.16; Si(s) 1.48 -2.21 0.12"}, "run_times": ["a search for a fragment's poses with the learned potential PET-MAD (90 atoms): 643 s on 16 vCPUs (AMD EPYC).", "relaxations with a learned potential, and not DFT (90 atoms): 33 s on one shared H100.", "rev-vdW-DF2 relaxation of a slab, 6 runs (72 to 90 atoms): 31 to 542 s each on 16 vCPUs (AMD EPYC, Intel Xeon).", "rev-vdW-DF2 single point on a slab, with a search for lower electronic states, 3 runs (72 to 90 atoms): 15 to 237 s each on 16 vCPUs (AMD EPYC).", "r²SCAN+rVV10 single point on a slab, with a search for lower electronic states, 2 runs (72 to 90 atoms): 108 to 184 s each on 16 vCPUs (AMD EPYC).", "optB88-vdW single point on a slab, with a search for lower electronic states, 2 runs (72 to 90 atoms): 43 to 48 s each on 16 vCPUs (AMD EPYC).", "RPBE single point on a slab, with a search for lower electronic states, 2 runs (72 to 90 atoms): 35 to 65 s each on 16 vCPUs (AMD EPYC).", "rev-vdW-DF2 force constants of an adsorbate by finite differences in the DFT code, 3 runs (90 atoms): 469 to 1,283 s each on 16 vCPUs (AMD EPYC, Intel Xeon)."]}